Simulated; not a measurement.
{"step": "Hf(NH3)I2* → Hf(NH3)I* + I*", "face": "HfN(100)", "about": "Part of a network of reactions for the thermal atomic layer deposition of HfN on itself. The slab was cut from the crystal at rev-vdW-DF2's lattice (a = 4.529 Å), and is 6.9 Å thick, with its lowest 50% of atoms held and Hf and N outermost. In rev-vdW-DF2 it had the lowest surface energy of 6 endings with the film's own formula, of 6 low-index faces that aren't polar, each in its smallest cell. In rev-vdW-DF2's tests of this slab with Cl, CO and an adatom, a finer k-mesh than the energies' moved an energy of adsorption by up to 0.02 eV (1.1%), a wider cell (where the site was the same) by 0.01 eV (0.6%), and more held layers by 0.07 eV (3.0%), where the percentages are of those energies' mean size. Its low work function can bring the program's warning of density in the vacuum, but 7.5 Å more vacuum moved the energies of NH₃, NH₂ and Br by at most 0.001 eV (0.1% of their binding). Vibrations are taken on a rigid slab, so by the reduced mass the stretch of a bond to one of its N, other than H's, can be a quarter or more too low.", "method": "Plane-wave PAW DFT in our DFT code. rev-vdW-DF2 made the structures and vibrations, from starts that learned potentials proposed, and r²SCAN+rVV10, optB88-vdW and RPBE are single points on those structures. optB88-vdW is close kin to rev-vdW-DF2, so their agreement shows little, and RPBE has no dispersion, so it binds large fragments too weakly. A star marks what is adsorbed. Each fragment is alone in its cell on a clean face, where a film that grows is crowded and rough. Energies are electronic, with no zero-point energy unless they say so. The slab is Hf40N40, with its lowest 40 atoms held, in a cell of 1.03 nm² by 25 Å, with a dipole correction. Its k-mesh is 2×2 shifted for structures and 3×3 for energies, which are extrapolated from a Gaussian smearing of 0.2 eV. Each energy had a search for lower electronic states. rev-vdW-DF2's also tested for a magnet, and the other methods have spin only where it found one. Wavenumbers are with the slab held still, so by the reduced mass the stretch of a bond to one of its atoms is too low, by up to about half where that atom is much the lighter. Reactants and products are each at their lowest found, and apart, from runs that aren't among those timed here. Atoms count as bonded within 1.22 times the sum of their covalent radii plus 0.1 Å, and hollows of different stacking aren't told apart.", "search": "The learned potential PET-MAD began 18 scans and 40 guesses with the bonds half made, and refined the lowest, which it also tried at 24 other places. Another learned potential climbed from 32 copies of the lowest tops. DFT tried 4 of the lowest paths, and a lower one may exist. Moves between sites and conformers are taken to be faster than the step. One calculator jumped between all these structures, which is the likely cause of any warning on its trajectory's energy.", "known_errors": ["Against 15 barriers of small molecules on Ru, Rh, Ir and NiAl, derived from measurements (three are those of functionals that match molecular beams, one of them RPBE), the mean absolute error was 0.41 eV (46% of the mean size) in rev-vdW-DF2, 0.50 (55%) in r²SCAN+rVV10, 0.35 (39%) in optB88-vdW and 0.16 (18%) in RPBE. On average rev-vdW-DF2 put the 7 from the gas 0.56 eV (77%) too low, the 5 splittings on the surface 0.29 eV (31%) too low and the 3 recombinations 0.28 eV (22%) too high. In rev-vdW-DF2, 29 differences between them of over 0.2 eV (0.87 on average) were 58% off, and 86% had the right sign. So rev-vdW-DF2 missed our pass mark (0.2 eV and 25%, with differences under 50% off and 85% right in sign). RPBE met it. Trends between faces are barely tested. No measured case had a halogen, a precursor or a large ligand, or was on Mo or a silicide.", "In all 26 whole reactions that were checked against tabulated enthalpies (of metal halides, carbonyls and RuO₄), all four methods put the way from the gaseous precursor to the film too far uphill, by a mean 1.6 to 1.9 eV a molecule (47% to 57% of the mean size). Their spread doesn't show this error, and how it's shared among the steps is unknown.", "A random 162 steps were searched again on PET-MAD alone, about three times as hard and from another seed. In rev-vdW-DF2 its top was over 0.1 eV lower (about 14% of a typical barrier) in 24, and that much higher in 11. Only 10 of the lower ones were converged saddles that lead to the products, and those were at most 0.5 eV lower.", "As a test of the program alone, VASP made r²SCAN+rVV10 single points on the same structures for 1099 steps of smaller fragments without spin. Its barriers differed from our DFT code's by a mean 0.004 eV (0.6% of their mean size), and by at most 0.03."], "outcome": "The top is a saddle that was converged on DFT's forces, with a negative curvature along its mode. DFT relaxations from its two sides gave the structures before and after it. Those could stop at 0.05 eV/Å, so either may be a shelf and no true minimum.", "top_above_the_reactants_eV": {"rev-vdW-DF2": 0.44, "r²SCAN+rVV10": 0.42, "optB88-vdW": 0.4, "RPBE": 0.37, "range": "0.07 eV, 17% of their mean size (0.04 eV without RPBE)"}, "reaction_energy_eV": {"rev-vdW-DF2": 0.5, "r²SCAN+rVV10": 0.31, "optB88-vdW": 0.44, "RPBE": 0.21, "range": "0.29 eV, 79% of their mean size (0.19 eV without RPBE)", "signs": "agree"}, "rates": {"about": "By transition-state theory, at kT/h over the highest in free energy of the top and the two sides, with no tunnelling, diffusion or count of equivalent paths. Where two fragments meet, a constant is per site, and is to be multiplied by both coverages. The adsorbate's atoms vibrate harmonically on a rigid slab, with imaginary modes and those under 50 cm⁻¹ raised to that, which understates the entropy of what is loosely bound.", "°C": [200, 300, 400], "forward": {"rev-vdW-DF2_zero_point_change_to_the_top_eV": -0.02, "rev-vdW-DF2_prefactor_over_the_top_at_300_°C_per_s": "9.5e+12", "log10_rate_constant_per_s": {"rev-vdW-DF2": [8.5, 9.3, 9.9], "r²SCAN+rVV10": [8.7, 9.4, 10.0], "optB88-vdW": [8.9, 9.6, 10.1], "RPBE": [9.2, 9.9, 10.4], "range": [0.7, 0.6, 0.5], "range_without_RPBE": [0.4, 0.3, 0.2]}}, "backward": {"rev-vdW-DF2_zero_point_change_to_the_top_eV": 0.01, "rev-vdW-DF2_prefactor_over_the_top_at_300_°C_per_s": "9.5e+11", "log10_rate_constant_per_s": {"rev-vdW-DF2": [12.6, 12.5, 12.4], "r²SCAN+rVV10": [10.7, 10.9, 11.1], "optB88-vdW": [12.3, 12.3, 12.2], "RPBE": [10.1, 10.5, 10.7], "range": [2.5, 2.0, 1.7], "range_without_RPBE": [1.9, 1.6, 1.3]}}}, "in_rev-vdW-DF2": {"apart": {"Hf(NH3)I2*": "Hf to 4 Hf and 1 N; I to 1 Hf (×2)", "Hf(NH3)I*": "Hf to 4 Hf and 1 N; I to 1 Hf", "I*": "I to 1 Hf"}, "along_the_path": {"before": {"eV_against_the_top_on_the_structures_mesh": -0.39, "parting_Hf1–I3_Å": 2.89, "bonded": "Hf to 4 Hf and 1 N; I to 1 Hf (×2)"}, "top": {"eV_against_the_top_on_the_structures_mesh": 0.0, "parting_Hf1–I3_Å": 4.01, "bonded": "Hf to 4 Hf and 1 N; I to 1 Hf; I to 2 Hf"}, "after": {"eV_against_the_top_on_the_structures_mesh": -0.16, "parting_Hf1–I3_Å": 5.01, "bonded": "Hf to 4 Hf and 1 N; I to 1 Hf (×2)"}}, "at_the_top": {"bonds_to_the_slab_Å": {"Hf1–N(s)": [2.12], "Hf1–Hf(s)": [3.09, 3.1, 3.11, 3.16], "I2–Hf(s)": [3.04], "I3–Hf(s)": [3.05, 3.41]}, "own_bonds_Å": {"Hf1–I2": 2.87, "Hf1–N4": 2.36, "N4–H5": 1.03, "N4–H6": 1.03, "N4–H7": 1.02}, "bader_charge_e": -0.44, "bader_charges_e": {"Hf1": 0.87, "I2": -0.65, "I3": -0.68, "N4": -1.13, "H5": 0.39, "H6": 0.38, "H7": 0.38}, "work_function_eV": {"clean": 2.87, "with_it": 2.81}, "d_band_centre_of_the_bonded_atoms_when_clean_eV": 1.44, "largest_move_of_a_slab_atom_Å": 0.14, "wavenumbers_cm-1": "58i 8i 29 40 41 55 77 88 89 122 130 148 317 478 527 1178 1569 1586 3298 3396 3435", "structure_Å": "Hf1 0.00 0.00 2.07; I2 -1.25 -2.42 2.97; I3 2.89 2.69 2.77; N4 0.22 0.86 4.26; H5 1.21 1.00 4.49; H6 -0.22 1.79 4.29; H7 -0.21 0.29 5.00; Hf(s) 2.02 -1.05 -0.03; Hf(s) -1.07 -2.09 -0.04; Hf(s) 1.04 2.03 -0.02; Hf(s) -2.07 1.01 -0.02; N(s) -0.03 -0.03 -0.05; Hf(s) 4.01 3.01 -0.05"}}, "notes": ["In rev-vdW-DF2, optB88-vdW the top lies below the reactants or the products, so the barrier is only the rise to the higher of those."], "notes_on_the_results": {"doubts": ["The minimum just after the top lies 0.20 eV below the products apart, so the way back from there is that much higher."]}, "run_times": ["a search for a fragment's poses with the learned potential PET-MAD (87 atoms): 442 s on 16 vCPUs (Intel Xeon).", "a search for a step's saddles with the learned potential PET-MAD (87 atoms): 831 s on 16 vCPUs (Intel Xeon).", "rev-vdW-DF2 search for a saddle and its ends in our DFT code, with the learned potential PET-MAD choosing the steps, 2 runs (87 atoms): 655 to 3,680 s each on 16 vCPUs (AMD EPYC, Intel Xeon).", "rev-vdW-DF2 relaxation of a slab in our DFT code (80 atoms): 41 s on 16 vCPUs (AMD EPYC).", "rev-vdW-DF2 single point on a slab in our DFT code, with a search for lower electronic states, 3 runs (80 to 87 atoms): 50 to 641 s each on 16 vCPUs (AMD EPYC, Intel Xeon).", "r²SCAN+rVV10 single point on a slab in our DFT code, with a search for lower electronic states, 2 runs (80 to 87 atoms): 185 to 401 s each on 16 vCPUs (AMD EPYC, Intel Xeon).", "optB88-vdW single point on a slab in our DFT code, with a search for lower electronic states, 2 runs (80 to 87 atoms): 68 to 359 s each on 16 vCPUs (AMD EPYC, Intel Xeon).", "RPBE single point on a slab in our DFT code, with a search for lower electronic states, 2 runs (80 to 87 atoms): 60 to 116 s each on 16 vCPUs (AMD EPYC, Intel Xeon).", "searches for saddles and their ends with a learned potential, and not DFT (87 atoms): 18 s on one shared H100.", "rev-vdW-DF2 force constants of an adsorbate by finite differences in our DFT code, 2 runs (87 atoms): 1,056 to 1,242 s each on 16 vCPUs (AMD EPYC, Intel Xeon)."]}